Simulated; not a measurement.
{"formula": "AgGa5Al2", "space_group": "P1", "property": "relaxed structure and formation energy", "method": {"name": "r²SCAN", "program": "dft", "known_error": "On alloys and other crystals with few anions or none in our tests, it missed measured formation enthalpies by 0.05 eV per atom and volumes by 1.5% on average. Its competing phases and elements may have used any of our builds. Put on one zero, their energies agreed within 0.13 meV per atom in nine of ten, but about one magnetic run in fifty ended in another state."}, "notes": ["A learned potential took the relaxation's first steps, and DFT finished it. No distortion of lower symmetry was looked for, except any that an order of spins or orbitals brings, so the crystal may be unstable against one.", "The hull is built from a list of measured and predicted phases of these elements, in the same method. Most of those were relaxed by a learned potential and then loosely by DFT, which in a few left the potential's cell as it was.", "In our tests the cohesive energies of 22 transition metals missed by 0.4 eV per atom on average, and a compound carries its elements' errors in proportion.", "The states at the Fermi level are averaged over about 0.1 eV.", "A label such as Ga1 counts that element's sites, in the structure's order.", "The formation energy is relative to fcc Ag, α-Ga and fcc Al.", "Our list of phases has no other structure of this formula, so none was compared."], "structure": {"cell": {"a": 5.383, "b": 5.271, "c": 5.617, "alpha": 74.92, "beta": 74.41, "gamma": 69.62}, "sites": [["Ag", "1a", 0, 0, 0], ["Ga", "1a", -0.0112, 0.9806, 0.5049], ["Ga", "1a", 0.4637, 0.991, 0.6297], ["Ga", "1a", 0.4782, 0.9708, 0.1325], ["Ga", "1a", 0.4735, 0.4945, 1.0027], ["Ga", "1a", 0.9465, 0.4812, 0.1441], ["Al", "1a", 0.4692, 0.515, 0.5013], ["Al", "1a", 0.9511, 0.4663, 0.6409]], "relaxed_in": "r²SCAN", "before_relaxation": {"source": "a calculated one from the Alexandria database", "space_group": "P1", "cell": {"a": 5.377, "b": 5.434, "c": 5.606, "alpha": 77.37, "beta": 72.99, "gamma": 72.61}, "sites": [["Ag", "1a", 0, 0, 0], ["Ga", "1a", 0.0151, 0.9222, 0.5067], ["Ga", "1a", 0.477, 0.9939, 0.6082], ["Ga", "1a", 0.4898, 0.9365, 0.1146], ["Ga", "1a", 0.5137, 0.4524, 0.9928], ["Ga", "1a", 0.9773, 0.4825, 0.1233], ["Al", "1a", 0.4988, 0.503, 0.4956], ["Al", "1a", 0.9924, 0.415, 0.6186]]}}, "values": {"formation_energy_eV_per_atom": 0.087, "energy_above_hull_meV_per_atom": 98, "cohesive_energy_eV_per_atom": 2.94, "band_gap_eV": 0.0, "states_at_fermi_level_per_eV_per_atom": 0.33, "unenhanced_sommerfeld_coefficient_mJ_per_K2_per_mol_of_atoms": 0.77, "density_g_per_cm3": 5.99, "volume_Å3_per_atom": 17.68, "magnetic_order": "none", "dimensions_of_bonding": 3, "is_polar": true, "nearest_neighbours_Å": {"Ga–Ga": 2.66, "Ga–Al": 2.68, "Ag–Al": 2.73, "Ag–Ga": 2.74}, "neighbours": {"Ag": "1 Al at 2.73 Å and 9 Ga at 2.74 to 3.11 Å", "Ga1": "4 Al at 2.68 to 3.20 Å, 4 Ga at 2.71 to 2.88 Å and 2 Ag at 2.80 and 2.83 Å", "Ga2": "4 Al at 2.68 to 3.08 Å, 5 Ga at 2.71 to 2.89 Å and 1 Ag at 2.78 Å", "Ga3": "7 Ga at 2.66 to 3.17 Å, 1 Al at 2.74 Å and 2 Ag at 2.75 and 2.81 Å", "Ga4": "5 Ga at 2.66 to 2.89 Å, 3 Al (2 at 2.80 and 1 at 2.82 Å) and 2 Ag at 2.98 and 3.11 Å", "Ga5": "2 Ag at 2.74 and 2.76 Å, 5 Ga at 2.75 to 3.17 Å and 3 Al (2 at 2.78 and 1 at 2.84 Å)", "Al1": "8 Ga at 2.68 to 3.20 Å and 2 Al at 2.77 and 2.82 Å", "Al2": "7 Ga at 2.68 to 3.08 Å, 1 Ag at 2.73 Å and 2 Al at 2.77 and 2.82 Å"}, "lowest_mixture_of_other_formulas": [{"formula": "Ga", "share_of_atoms": 0.625}, {"formula": "AgAl", "space_group": "Pmmn", "share_of_atoms": 0.25, "formation_energy_eV_per_atom": -0.043, "structure_is_from": "Alexandria"}, {"formula": "Al", "share_of_atoms": 0.125}], "energy_above_that_mixture_meV_per_atom": 98}, "notes_on_the_results": {"notes": ["No moments survive from a start with parallel spins."]}, "run_times": {"relaxation_and_ground_state": ["The learned potential PET-MAD, first guess at the structure, which DFT may not use (8 atoms): 22 s on 4 vCPUs (Intel Xeon).", "r²SCAN single point, 2 runs (8 atoms): 18 s (252 k-points, light settings) and 23 s (80 k-points, spin-polarised) on 4 vCPUs (AMD EPYC).", "r²SCAN single point, 2 runs (8 atoms): 11 s (252 k-points, spin-polarised, light settings) and 17 s (700 k-points) on 16 vCPUs (AMD EPYC).", "r²SCAN relaxation, 2 runs (8 atoms, 6 steps): 18 s (288 k-points) and 35 s (700 k-points) on 16 vCPUs (AMD EPYC).", "r²SCAN single point with band energies (8 atoms, 336 k-points, bands at 804 k-points): 25 s on 16 vCPUs (AMD EPYC).", "Together these used 32 vCPU-minutes."]}}